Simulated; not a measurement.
{"material": "amorphous Si₆₇La₂₀Al₁₃ oxide", "nominal_atomic_percent": {"Al": 4.59, "La": 7.05, "O": 64.73, "Si": 23.63}, "how_its_cells_were_made": "The learned potential PET-MAD-S 1.6 cooled 6 melts of about 102 atoms (starting temperature 3900 to 4100 K) at 86 to 91 K/ps, with its pressure corrected to DFT's, to 45% of their starting temperature, and then to 300 K in a few ps. VASP, in r²SCAN+rVV10 without spin, then relaxed each glass's atoms and volume at 0 K. Springs kept the hot anions from pairing. So fast a quench leaves more disorder than a real glass has, and the composition may really crystallise or unmix.", "cells": 6, "density": {"method": "The volume that VASP's r²SCAN+rVV10 gave after the learned potential's quench.", "known_error": "It was 4% from the measured density (root mean square) in 45 oxide glasses and dense films.", "g_per_cm3": 3.23}, "thermal_conductivity": {"method": "Calculated by the harmonic theory of Allen and Feldman, in r²SCAN+rVV10 without spin, by our plane-wave PAW DFT code. That relaxed each cell's atoms again at its volume, to 0.003 eV/Å, and found its force constants by perturbation theory, at 500 eV and Γ. They were interpolated to 4×4×4 wavevectors, with the long-ranged forces of the Born charges. A mode's diffusivity sums its couplings to the others by the heat flux, and we gave that sum's delta function a Gaussian's standard deviation of 1.3 to 1.4 meV, which is four spacings of the lower half of the modes. The modes have Bose–Einstein statistics, and the structure is frozen at every temperature. Anharmonicity, the long free paths of sound waves, any electrons' heat and a film's interfaces are left out.", "known_error": "It usually reads low, and it failed its check on films. For about 55 bulk oxide glasses at room temperature, it gave a median 0.8 of the measured value, and 0.65 to 1.1 for eight in ten. About a quarter of those were measured as diffusivities, which we multiplied by our own heat capacities. For 19 oxide and nitride films the median was 0.8 too, but that range was 0.5 to 1.6, and it predicted the changes between one laboratory's films no better than assuming none. In–Zn and In–Ga–Zn oxides read 0.45 to 0.75, and no oxide of Hf or Zr could be checked. Other temperatures are nearly unchecked, and the cold values can be much lower still, as Si₃N₄'s was at 100 K.", "numerical_tests": "In tests on three to fourteen oxide cells each, other k-points, a higher cutoff or HSE06 moved the value at 300 K by under 2%. Twice the atoms moved Al₂O₃'s by 2%, and SiO₂'s by −1 ± 8%. VASP's force constants, with our own sum, agreed within 3% in two cells.", "cautions": ["Some of these results are doubtful; see the notes after them."], "at_300_k_w_per_m_k": 0.737, "its_standard_error_over_the_cells": 0.01, "by_cell_at_300_k_w_per_m_k": {"1": 0.742, "2": 0.716, "3": 0.725, "4": 0.732, "5": 0.785, "6": 0.726}, "thermal_diffusivity_at_300_k_mm2_per_s": 0.401, "by_temperature_w_per_m_k": {"100 K": 0.376, "150 K": 0.515, "200 K": 0.613, "250 K": 0.684, "300 K": 0.737, "400 K": 0.811, "500 K": 0.857, "600 K": 0.886}, "notes_on_the_results": {"cautions": ["In cell 5, some interpolated modes away from Γ are imaginary, and are left out."]}}, "minimum_thermal_conductivity": {"method": "Cahill and Pohl's formula, for comparison, with the speeds of sound from Voigt's averages of VASP's r²SCAN+rVV10 elastic constants. For those a learned potential proposed how the ions follow a strain.", "known_error": "For about 75 oxides and nitrides, the value at 300 K was a median 1.0 times the measured one, and 0.7 to 1.6 for eight in ten. Such cells' Young's moduli average about a fifth under the measured ones, so the speeds are probably a tenth low.", "longitudinal_and_transverse_speeds_km_per_s": [5.14, 2.91], "at_300_k_w_per_m_k": 0.92, "at_high_temperature_w_per_m_k": 1.0}, "thermodynamics": {"method": "Our harmonic sums over the same r²SCAN+rVV10 modes of our DFT code, at constant volume.", "known_error": "They weren't checked against measurements. They leave out anharmonicity, expansion, the glass transition and the configurational entropy.", "heat_capacity_j_per_g_k": {"100 K": 0.226, "150 K": 0.339, "200 K": 0.431, "250 K": 0.507, "300 K": 0.569, "400 K": 0.662, "500 K": 0.723, "600 K": 0.765}, "vibrational_entropy_at_300_k_j_per_k_and_mole_of_atoms": 16.4, "zero_point_energy_mev_per_atom": 93.4}, "vibrations": {"method": "Our sums over the same harmonic r²SCAN+rVV10 modes and Allen–Feldman diffusivities of our DFT code, with the cells pooled. A participation ratio is 1 where all atoms share a mode's energy equally.", "known_error": "They weren't checked against measurements. In four cells of various glasses, VASP's wavenumbers agreed within about 5 cm⁻¹ (root mean square). So small a cell describes the lowest band poorly, and overstates a localised mode's participation ratio.", "columns": ["per cent of the modes", "their mean diffusivity in mm²/s", "per cent of the conductivity at 300 K", "their mean participation ratio at Γ", "per cent of the infrared intensity at Γ, by the Born charges of every cell"], "by_wavenumber_per_cm": {"0 to 100": [8.3, 0.664, 21.2, 0.22, 0.7], "100 to 200": [14.3, 0.491, 26.3, 0.4, 2.9], "200 to 300": [12.4, 0.415, 17.9, 0.43, 2.8], "300 to 400": [12.4, 0.367, 14.1, 0.44, 5.5], "400 to 500": [12.1, 0.326, 10.7, 0.44, 11.5], "500 to 600": [6.2, 0.238, 3.4, 0.35, 4.5], "600 to 700": [5.2, 0.221, 2.1, 0.3, 3.7], "700 to 800": [5.9, 0.191, 1.7, 0.24, 4.9], "800 to 900": [3.8, 0.092, 0.4, 0.12, 7.4], "900 to 1000": [6.4, 0.124, 0.7, 0.14, 20.8], "1000 to 1100": [7.8, 0.207, 1.1, 0.19, 24.2], "1100 to 1200": [4.8, 0.236, 0.6, 0.14, 10.0], "1200 to 1300": [0.4, 0.149, 0.0, 0.04, 1.1]}}, "dielectric_response": {"method": "Perturbation theory in r²SCAN+rVV10 by our DFT code, on a shifted 2×2×2 mesh, with the ions' part from the harmonic modes at Γ. One soft mode can dominate that part in a cell, so these are medians over every cell.", "known_error": "These weren't themselves checked against measurements. In 356 oxide cells both constants were a median 2% above those of a method in VASP, whose static constant erred by about 25% against measured oxides. That one was 1.6 to 1.8 times too high for five of nine films with much La or Zr, and only 0.4 to 0.6 of the four highest measured constants, those of Nb₂O₅, SrTa₂O₆, LaLuO₃ and a bismuth borate.", "electronic_dielectric_constant": 2.6, "static_dielectric_constant": 7.67, "mean_born_charges_e": {"Al": 2.71, "La": 3.82, "O": -1.78, "Si": 3.24}}, "run_times": ["r²SCAN+rVV10 relaxation, perturbation theory with a field and Allen–Feldman sums in our DFT code, 6 runs (102 atoms): 447 to 560 s each on 16 vCPUs (AMD EPYC)."]}